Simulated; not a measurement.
{"formula": "Ca2Y", "space_group": "Cmcm", "property": "magnetic ground state among collinear orders", "method": {"name": "r²SCAN", "program": "dft", "known_error": "On metals with no moment on V to Ni or in an f shell in our tests, it told rightly whether a magnet has a net moment or is an antiferromagnet in 4 of 7, gave moments to 7 of 18 that have no magnetic order, and made weak magnets' moments several times too large. Its competing phases and elements may have used any of our builds. Put on one zero, their energies agreed within 0.13 meV per atom in nine of ten, but about one magnetic run in fifty ended in another state."}, "notes": ["The moments are spins alone, and a site's is that within a sphere whose radius is about 0.4 of its atom's shortest bond.", "A label such as Ca1 counts that element's sites, in the structure's order.", "r²SCAN can give a metal moments that are too large, or that the real one lacks, and can choose the wrong order."], "caution": "Some of these results are doubtful; see the notes after them.", "values": {"magnetic_order": "antiferromagnetic", "kind_of_order_is_decided_in_this_method": true, "net_moment_μB_per_formula_unit": 0.0, "site_moments_μB": {"Ca1": [0.11, -0.11], "Ca2": [0.1, -0.1], "Y": [0.39, -0.39]}, "list_of_orders": [{"order": "parallel spins", "energy_meV_per_magnetic_atom": 0}, {"order": "the ground state's order (spins opposed in 1/3 of the Y–Y pairs at 3.77 Å and half at 9.50 Å)", "energy_meV_per_magnetic_atom": 0.1}, {"order": "spins opposed in none of the Y–Y pairs at 3.77 Å and half at 9.50 Å", "energy_meV_per_magnetic_atom": 15.7}, {"order": "spins opposed in none of the Y–Y pairs at 3.77 Å and all at 9.50 Å", "energy_meV_per_magnetic_atom": 27}]}, "structure": {"cell": {"a": 3.794, "b": 20.106, "c": 6.105}, "sites": [["Ca", "4c", 0, 0.061, 0.25], ["Ca", "4c", 0, 0.3815, 0.25], ["Y", "4c", 0, 0.7246, 0.25]], "relaxed_in": "r²SCAN", "starting_structure": "a calculated one from the Alexandria database"}, "ground_state": {"method": "r²SCAN", "program": "dft", "energy_above_hull_meV_per_atom": 65}, "notes_on_the_results": {"notes": ["By their coarse meshes of k-points, the list's energies can be several meV off.", "Another structure of this formula, one built by analogy in space group P-3m1, lies 26 meV per atom below the crystal.", "Spins are opposed in half of the Y–Y pairs at 3.74 Å and in none at 3.79 Å. The spins form (001) layers 3.1 Å apart, two up and two down.", "This is the lowest state found from ten collinear starts. The list's distances and energies, per Y, are from rougher runs with fewer k-points, on the structure relaxed from parallel spins. With the two compared states relaxed and with the full k-points, this state lies 9.3 meV per Y below parallel spins. The list leaves out further states, from +39 up.", "In its magnetic order, a distortion strains the crystal by up to 0.6% and shifts atoms by up to 0.04 Å, which is averaged out in the structure that is given."]}}